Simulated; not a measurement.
{"formula": "Rb2InPuCl6", "space_group": "P2_1/c", "property": "orbital make-up of the electronic states", "method": {"name": "r²SCAN+U (U = 1 eV on Pu), with Löwdin's projections of the states", "program": "dft", "known_error": "We haven't tested it with a U on an f shell, and without a U another choice of orbitals often changes a share by 10 to 60% of itself, and typically moves a centre by 0.1 eV, or by 0.3 for an early metal's d and 0.7 for a metal's p."}, "notes": ["The DFT code projects the states on free atoms' orbitals, made orthogonal by Löwdin's method, and our own script averages over energy, so counts and shares are approximate.", "A shell's centre is the mean energy of the middle 80% of its filled states, over all its element's atoms, and its marks are the means around their 10% and 90% points. Its count includes its share of the bonds, so a formally empty shell has one too.", "Energies are from the valence-band top, and states are counted down to −12 eV, or −17 for Rb 4p, In 5s, In 5p, Pu 6d and Cl 3p. A shell may have gaps between its marks, so its centre is a mean and needn't be a level. Weight in a distant band can pull a mark far out, and the centre too.", "The U lowers the filled states of the shell that it acts on and raises the empty ones, so these figures depend on its size.", "In reality the 5f states of Pu are much changed by spin–orbit coupling and by correlation, which are left out, so their figures are only a rough guide.", "The shares of the highest filled and the lowest empty state are means over any states that are degenerate with them. Those within 0.3 eV can differ, since a flatter band nearby can outweigh that state.", "The rest of the states lies in shells that aren't named, such as most elements' outer s, or in no orbital, as between the atoms. Most metals' empty p shells aren't projected on, so their neighbours' counts and shares take in part of that weight.", "The d shell of Pu is wide enough to take in part of the neighbours' states, so its weight in the filled states can be too high.", "These states are calculated without spin–orbit coupling, which would split In 5p and Rb 4p.", "The remaining notes are on the crystal's structure and ground state.", "With spin–orbit coupling a gap in r²SCAN+U is usually too narrow, so it needn't be nearer the real one than the gap without.", "r²SCAN+U can choose the wrong magnetic order, or give one to a crystal that really has none."], "caution": "The crystal's structure or ground state is in some doubt; see the notes after the results.", "structure": {"cell": {"a": 7.639, "b": 8.243, "c": 13.014, "beta": 123.16}, "sites": [["Rb", "4e", 0.2128, 0.0772, 0.7444], ["In", "2a", 0, 0, 0], ["Pu", "2d", 0.5, 0, 0.5], ["Cl", "4e", 0.1599, 0.1764, 0.4504], ["Cl", "4e", 0.2607, 0.7217, 0.4314], ["Cl", "4e", 0.3899, 0.0512, 0.2654]], "relaxed_in": "r²SCAN+U (U = 1 eV on Pu)", "starting_structure": "a calculated one from the Alexandria database"}, "values": {"filled_shells": {"Rb 4p": {"electrons_per_atom": 6.0, "centre_eV": -10.2, "lower_mark_eV": -10.2, "upper_mark_eV": -10.2}, "In 5s": {"electrons_per_atom": 1.9, "centre_eV": -2.22, "lower_mark_eV": -4.6, "upper_mark_eV": -0.4}, "In 5p": {"electrons_per_atom": 0.7, "centre_eV": null, "lower_mark_eV": null, "upper_mark_eV": -2.5}, "Pu 6d": {"electrons_per_atom": 1.8, "centre_eV": null, "lower_mark_eV": null, "upper_mark_eV": -2.7}, "Pu 5f": {"electrons_per_atom": 5.2, "centre_eV": -0.58, "lower_mark_eV": -2.3, "upper_mark_eV": -0.1}, "Cl 3p": {"electrons_per_atom": 5.5, "centre_eV": -2.73, "lower_mark_eV": -3.7, "upper_mark_eV": -2.0}}, "shares_within_0.3_eV_of_the_valence_band_top_percent": {"Pu 5f": 85, "Cl 3p": 10, "In 5s": 4, "the rest": 1}, "shares_within_0.3_eV_of_the_conduction_band_bottom_percent": {"Pu 5f": 92, "Cl 3p": 6, "In 5p": 1, "the rest": 2}, "shares_of_the_highest_filled_state_percent": {"Pu 5f": 38, "Cl 3p": 34, "In 5s": 26, "the rest": 2}, "shares_of_the_lowest_empty_state_percent": {"Pu 5f": 92, "Cl 3p": 4, "In 5p": 2, "the rest": 2}, "other_spins_edge_below_the_valence_band_top_eV": 0.36, "other_spins_edge_above_the_conduction_band_bottom_eV": 1.63, "top_and_bottom_have_opposite_spins": false}, "ground_state": {"method": "r²SCAN+U", "program": "dft", "energy_above_hull_meV_per_atom": 38, "magnetic_order": "ferromagnetic", "kind_of_order_is_decided_in_this_method": false}, "notes_on_the_results": {"notes": ["Part of In 5p lies far down, among the s bands, which pull its lower mark down to −14.8 eV, and can pull its centre too, which comes out at −5.14 eV, so neither is given as a value.", "Part of Pu 6d lies far down, among the s bands, which pull its lower mark down to −15.0 eV, and can pull its centre too, which comes out at −5.79 eV, so neither is given as a value.", "The highest energy at which Rb 4p holds most of the states is −10.14 eV, and the next band begins 5.40 eV above that.", "The remaining notes are on the crystal's structure and ground state.", "The ground state's moments on plutonium are the spins alone, without the orbital moments that spin–orbit coupling brings. The real moments on plutonium, and their order, may be quite different, or they may vanish.", "The magnetic order is undecided, since the lowest states are too close to rank with confidence. The spins lie 7.6 Å or more apart and hardly couple, so they would be paramagnetic at all but the lowest temperatures.", "The electrons with a U may settle in several states, and this is the lowest that a search found in this cell."]}, "run_times": {"this_property": ["r²SCAN+U single point with density of states (20 atoms, 36 k-points, 280-point k-mesh for the density of states, spin-polarised): 2.8 min on 16 vCPUs (Intel Xeon)."]}}